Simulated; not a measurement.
{"formula": "Dy6CrSi2S14", "space_group": "P1", "property": "relaxed structure and formation energy", "method": {"name": "r²SCAN", "program": "our DFT code", "known_error": "On compounds of trivalent lanthanides with 4f in the core in our tests, it missed measured volumes by 1.5% and five formation enthalpies by 0.1 eV per atom on average. Its competing phases and elements may have used any of our builds. Put on one zero, their energies agreed within 0.13 meV per atom in nine of ten, but about one magnetic run in fifty ended in another state."}, "notes": ["A learned potential took the relaxation's first steps, and DFT finished it. No distortion of lower symmetry was looked for, except any that an order of spins or orbitals brings, so the crystal may be unstable against one.", "The hull is built from a list of measured and predicted phases of these elements, in the same method. Most of those were relaxed by a learned potential and then loosely by DFT, which in a few left the potential's cell as it was.", "A label such as Dy1 counts that element's sites, in the structure's order.", "Dy is calculated as trivalent, with its 4f electrons held in the core, so their moment and levels are left out. Its PAW file is pslibrary's, regenerated with an added f projector that was set by agreement with VASP.", "Holding 4f in the core leaves false steps in formation energy from one lanthanide to the next. The energy above the hull mostly cancels these steps. A frozen 4f shell overstates the lanthanides' contraction. In our r²SCAN tests against measured cells, insulators' volumes were typically 2% too large with Pr or Nd and 1 to 2% too small with Dy to Tm, against 0.5% too large with Y, La or Lu.", "Its gap is called direct or indirect in the zone of the magnetic cell, which is twice as large as the crystal's primitive cell and folds its bands.", "r²SCAN can choose the wrong magnetic order, or give one to a crystal that really has none."], "caution": "Some of these results are doubtful; see the notes after them.", "structure": {"cell": {"a": 5.67, "b": 9.745, "c": 9.84, "alpha": 60.59, "beta": 89.61, "gamma": 89.99}, "sites": [["Dy", "1a", 0, 0, 0], ["Dy", "1a", 0.0014, 0.5146, 0.9041], ["Dy", "1a", 0.4952, 0.7447, 0.546], ["Dy", "1a", 0.496, 0.6438, 0.1338], ["Dy", "1a", 0.4985, 0.2271, 0.6424], ["Dy", "1a", 0.9977, 0.1033, 0.4094], ["Cr", "1a", 0.7809, 0.8728, 0.7694], ["Si", "1a", 0.4149, 0.2038, 0.1046], ["Si", "1a", 0.9078, 0.5402, 0.4394], ["S", "1a", 0.0139, 0.1168, 0.6829], ["S", "1a", 0.0161, 0.7848, 0.616], ["S", "1a", 0.0319, 0.7082, 0.032], ["S", "1a", 0.2655, 0.3524, 0.1841], ["S", "1a", 0.2649, 0.9759, 0.2474], ["S", "1a", 0.2684, 0.2868, 0.8782], ["S", "1a", 0.2776, 0.5372, 0.443], ["S", "1a", 0.5298, 0.0356, 0.5125], ["S", "1a", 0.546, 0.962, 0.9243], ["S", "1a", 0.5469, 0.6301, 0.8644], ["S", "1a", 0.7591, 0.4573, 0.6659], ["S", "1a", 0.7603, 0.3936, 0.3573], ["S", "1a", 0.7597, 0.768, 0.2971], ["S", "1a", 0.7845, 0.2068, 0.1027]], "relaxed_in": "r²SCAN", "before_relaxation": {"source": "a guess, made by putting other elements into another crystal's structure, and relaxing or resizing it with learned potentials", "space_group": "P3", "cell": {"a": 9.836, "c": 5.655}, "sites": [["Dy", "3d", 0.1262, 0.3558, 0], ["Dy", "3d", 0.3583, 0.2313, 0.4929], ["Cr", "1a", 0, 0, 0.2703], ["Si", "1b", "1/3", "2/3", 0.4099], ["Si", "1c", "2/3", "1/3", 0.9109], ["S", "1b", "1/3", "2/3", 0.782], ["S", "1c", "2/3", "1/3", 0.2835], ["S", "3d", 0.0838, 0.242, 0.5], ["S", "3d", 0.1053, 0.5853, 0.2592], ["S", "3d", 0.2406, 0.1536, 0.034], ["S", "3d", 0.5181, 0.1047, 0.7624]]}}, "values": {"formation_energy_eV_per_atom": -1.868, "energy_above_hull_meV_per_atom": 0, "band_gap_eV": 0.58, "gap_is_direct": false, "least_direct_gap_eV": 0.6, "density_g_per_cm3": 5.37, "volume_Å3_per_atom": 20.59, "magnetic_order_without_4f_moments": "antiferromagnetic", "kind_of_order_is_decided_in_this_method": true, "net_moment_without_4f_moments_μB_per_formula_unit": 0.0, "dimensions_of_bonding": 3, "is_polar": true, "nearest_neighbours_Å": {"Si–S": 2.1, "Cr–S": 2.46, "Dy–S": 2.7}, "neighbours": {"Dy1, Dy2 and Dy6": "8 S at 2.71 to 3.25 Å and 1 Cr at 3.31 to 3.35 Å", "Dy3, Dy4 and Dy5": "8 S at 2.70 to 3.16 Å", "Cr": "6 S at 2.46 to 2.69 Å and 6 Dy at 3.31 to 3.54 Å [CrS₆ octahedron, angles 85 to 95°]", "Si1 and Si2": "4 S at 2.10 to 2.14 Å [SiS₄ tetrahedron, angles 104 to 114°]", "S1 and S2": "1 Cr at 2.46 to 2.47 Å and 4 Dy at 2.75 to 3.10 Å", "S3, S8, S9 and S10": "1 Cr at 2.46 to 2.69 Å and 4 Dy (3 at 2.70 to 2.79 and 1 at 3.15 to 3.25 Å)", "S4, S5, S6, S7, S11, S12, S13 and S14": "1 Si at 2.10 to 2.14 Å and 3 Dy at 2.78 to 3.00 Å"}, "shortest_distances_of_other_pairs_Å": {"Dy–Si": 3.54}, "lowest_mixture_of_other_formulas": [{"formula": "Dy4Si3S12", "space_group": "P2_1/c", "share_of_atoms": 0.482, "formation_energy_eV_per_atom": -1.636, "structure_is_from": "the Materials Project"}, {"formula": "Dy3CrS6", "space_group": "Pnnm", "share_of_atoms": 0.435, "formation_energy_eV_per_atom": -2.074, "structure_is_from": "the Materials Project"}, {"formula": "Dy2S3", "space_group": "Ia-3", "share_of_atoms": 0.072, "formation_energy_eV_per_atom": -2.412, "structure_is_by_analogy": true}, {"formula": "Si", "share_of_atoms": 0.011}], "energy_above_that_mixture_meV_per_atom": -3}, "notes_on_the_results": {"notes": ["The crystal's relaxation began in space group P3 with 23 atoms in the primitive cell, and didn't keep that symmetry.", "Through its 8 S, each Dy shares faces with 2 Dy and 1 Cr, edges with 4 Dy and 1 Si, and corners with 6 Dy, 1 Cr and 2 Si. Through its 6 S, Cr shares faces with 6 Dy, and corners with 6 Dy. Through its 4 S, each Si shares edges with 3 Dy, and corners with 6 Dy.", "The formation energy is relative to hcp Dy (taken without spin, though weak 5d moments would lower that metal by about 20 meV per atom in r²SCAN with 4f frozen), antiferromagnetic bcc Cr, diamond Si and orthorhombic S₈.", "Another structure of this formula, one built by analogy with a form of La₆CrSi₂S₁₄, in space group P3, lies 1 meV per atom above the crystal, which counts as a tie, and has nearly the same volume.", "The starting structure's symmetry leaves electrons in a partly filled degenerate level, so strains that split it were tried too, and led to this state.", "Without a U, the gap in r²SCAN of a compound with moments on an open d shell can be several times too narrow."]}, "run_times": {"relaxation_and_ground_state": ["The learned potential PET-OMat, first guess at the structure, which DFT may not use (23 atoms): 9 s on 4 vCPUs (Intel Xeon).", "Our DFT code, r²SCAN single point (23 atoms, 24 k-points, spin-polarised): 19 s on 4 vCPUs (Intel Xeon).", "Our DFT code, r²SCAN single point, 22 runs (spin-polarised): from 13 s (23 atoms, 60 k-points, light settings) to 3.7 min (46 atoms, 64 k-points, light settings) on 16 vCPUs (Intel Xeon), summing to 21 min.", "Our DFT code, r²SCAN relaxation, 4 runs (spin-polarised): from 52 s (23 atoms, 112 k-points, 6 steps) to 2.7 min (23 atoms, 45 k-points, 12 steps) on 16 vCPUs (Intel Xeon), summing to 7.2 min.", "Our DFT code, r²SCAN single point with band energies, 3 runs (46 atoms, 48 k-points, spin-polarised): from 4.4 min (bands at 15 k-points) to 5.5 min (bands at 105 k-points) on 16 vCPUs (Intel Xeon), summing to 15 min.", "Together these used 12 vCPU-hours."]}}